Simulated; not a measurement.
{"material": "amorphous B₃₇N₃₂H₃₁ at 2.405 g/cm³", "nominal_atomic_percent": {"B": 37.0, "H": 31.0, "N": 32.0}, "how_its_cells_were_made": "Learned potentials (NEPs) cooled 6 melts of about 128 atoms (starting temperature 3900 to 4000 K) at 8.8 to 560 K/ps, at the stated density. Of several coolings of each, the amorphous one of lowest energy was annealed by the learned potential PET-MAD. The amorphous ones were 5 from NEP89. VASP, in r²SCAN+rVV10 without spin, then relaxed each glass's atoms at 0 K. Springs hindered gas molecules from forming while it was hot, and where there is Si they also hinder any O from bonding to C or H. The density is an input. So fast a quench leaves far more dangling bonds than a real film has, and the composition may really crystallise or unmix.", "remarks": ["Some of these results are doubtful; see the notes after them."], "cell": "Number 3 of 5. One cell's values scatter about the glass's.", "atoms_in_the_cell": {"B": 47, "H": 40, "N": 41}, "structure": {"method": "A learned potential's quench, last relaxed in r²SCAN+rVV10 by our DFT code.", "cubic_cell_side_angstrom": 9.186, "positions_angstrom": {"B": [[3.41, 5.0, 1.33], [7.36, 8.94, 8.2], [0.7, 0.87, 2.65], [0.24, 4.71, 4.71], [4.77, 3.17, 8.04], [1.93, 5.52, 3.2], [5.15, 3.73, 4.73], [4.95, 1.99, 2.87], [5.46, 7.4, 8.9], [3.1, 1.35, 6.75], [1.3, 7.55, 8.06], [1.69, 1.5, 4.64], [6.32, 2.54, 0.61], [5.3, 0.35, 6.03], [7.95, 6.34, 5.37], [8.5, 1.68, 8.98], [6.48, 6.5, 1.94], [1.62, 7.87, 5.57], [5.33, 7.59, 2.59], [0.13, 8.5, 0.71], [1.0, 7.74, 2.91], [2.87, 1.48, 0.83], [2.56, 3.89, 7.06], [7.26, 4.27, 3.63], [7.09, 8.05, 2.54], [7.53, 0.86, 6.95], [3.22, 8.26, 0.34], [4.49, 5.55, 7.37], [5.86, 4.11, 1.86], [5.85, 4.95, 0.06], [1.97, 1.87, 2.97], [8.6, 7.78, 4.65], [0.31, 4.88, 7.22], [3.69, 7.8, 4.39], [7.97, 6.5, 8.66], [8.67, 2.31, 4.31], [0.65, 2.25, 6.76], [3.1, 2.49, 4.43], [4.84, 0.7, 8.61], [5.64, 5.99, 4.32], [8.57, 7.8, 6.47], [3.65, 8.04, 7.08], [1.26, 6.25, 0.96], [6.94, 2.15, 4.9], [8.34, 4.25, 0.46], [7.51, 0.87, 3.84], [6.21, 7.15, 6.66]], "H": [[4.81, 5.02, 4.53], [3.1, 8.44, 3.55], [7.88, 2.88, 7.34], [2.94, 1.39, 2.39], [4.08, 3.08, 6.28], [1.04, 5.79, 7.36], [8.24, 0.05, 6.14], [3.17, 2.63, 0.69], [8.05, 1.98, 2.26], [7.94, 7.22, 2.19], [4.91, 0.23, 4.91], [5.13, 6.59, 1.87], [2.48, 5.46, 8.68], [0.03, 3.93, 2.81], [1.63, 2.94, 2.55], [4.68, 0.85, 2.78], [6.01, 8.44, 6.17], [7.36, 1.77, 0.47], [2.66, 3.5, 4.93], [8.8, 4.94, 1.33], [6.01, 2.14, 6.78], [7.82, 4.44, 5.95], [0.56, 2.76, 1.28], [4.79, 8.48, 2.07], [6.6, 8.34, 4.55], [7.5, 4.71, 7.84], [6.35, 1.3, 3.76], [4.43, 7.33, 0.41], [7.23, 8.96, 1.8], [0.82, 3.18, 8.95], [3.58, 4.27, 3.26], [2.83, 7.77, 1.33], [6.13, 9.0, 0.75], [8.32, 6.49, 4.15], [1.7, 1.28, 0.69], [2.11, 5.36, 5.28], [1.3, 0.3, 7.15], [4.87, 3.89, 5.84], [2.63, 6.0, 6.7], [1.69, 1.26, 8.39]], "N": [[4.84, 7.14, 3.91], [6.87, 3.97, 0.63], [4.41, 2.8, 3.9], [2.9, 1.28, 5.3], [7.56, 7.46, 7.51], [3.19, 5.19, 6.92], [0.49, 1.95, 5.26], [1.16, 3.64, 7.14], [0.35, 7.12, 0.07], [2.29, 5.4, 0.48], [5.32, 4.53, 7.9], [1.45, 5.3, 4.53], [6.6, 3.52, 4.62], [8.37, 5.03, 8.29], [3.03, 4.9, 2.69], [1.15, 6.42, 2.39], [6.5, 5.32, 2.97], [8.4, 2.02, 7.48], [8.55, 1.48, 3.0], [0.05, 2.91, 0.41], [7.44, 8.56, 4.01], [4.77, 4.74, 1.08], [6.39, 1.45, 6.12], [5.41, 2.12, 8.69], [1.67, 1.22, 7.37], [3.58, 2.81, 7.17], [5.87, 2.62, 2.03], [3.03, 7.73, 5.7], [6.52, 6.3, 5.51], [8.7, 3.89, 3.69], [4.27, 0.33, 7.14], [0.7, 8.78, 1.99], [0.81, 8.03, 4.35], [3.74, 0.44, 0.4], [0.77, 7.83, 6.76], [4.94, 6.99, 7.46], [8.6, 0.21, 9.08], [6.57, 6.41, 0.33], [8.65, 5.05, 5.9], [2.66, 7.83, 8.23], [5.99, 8.84, 8.93]]}}, "density": {"method": "It's an input.", "g_per_cm3": 2.41}, "pressure": {"method": "The static pressure at that density, in r²SCAN+rVV10 by our DFT code.", "known_error": "It was within 1.5 GPa of VASP's in 19 films. It depends on the quench, and isn't a prediction of a deposited film's stress.", "caution": "Some of these results are doubtful; see the notes after them.", "gpa": 10.7, "notes_on_the_results": {"caution": ["At this density the quenched network is strongly compressed, so the values below aren't those of a film that is free of stress."]}}, "thermal_conductivity": {"method": "Calculated by the harmonic theory of Allen and Feldman, in r²SCAN+rVV10 without spin, by our plane-wave PAW DFT code. That relaxed the cell's atoms again at its volume, to 0.003 eV/Å, and found its force constants by perturbation theory, at 500 eV and the k-point (¼, ¼, ¼). They were interpolated to 4×4×4 wavevectors, with the long-ranged forces of the Born charges. A mode's diffusivity sums its couplings to the others by the heat flux, and we gave that sum's delta function a Gaussian's standard deviation of 2.4 meV, which is four spacings of the lower half of the modes. The modes have Bose–Einstein statistics, and the structure is frozen at every temperature. Anharmonicity, the long free paths of sound waves, any electrons' heat and a film's interfaces are left out.", "known_error": "It failed its check, and can read far too low. For 17 films of silicon nitride, silicon and carbon at room temperature, it gave a median 0.7 of the measured value, and 0.4 to 1.0 for eight in ten. It told them apart no better than one constant does. Hydrogenated silicon came out at a third of the measured value, and a bulk diamond-like carbon at under a tenth. Three carbon films read 0.8 to 1.5 at room temperature, and 0.4 to 0.9 at 100 K.", "cautions": ["Some of these results are doubtful; see the notes after them."], "at_300_k_w_per_m_k": 1.43, "along_x_y_and_z_at_300_k_w_per_m_k": [1.5, 1.42, 1.37], "by_temperature_w_per_m_k": {"100 K": 0.419, "150 K": 0.718, "200 K": 0.992, "250 K": 1.23, "300 K": 1.43, "400 K": 1.74, "500 K": 1.95, "600 K": 2.09}, "notes_on_the_results": {"cautions": ["In this cell, halving or doubling the Gaussian changes the value at 100 K by 27%."]}}, "dielectric_response": {"method": "Perturbation theory in r²SCAN+rVV10 by our DFT code, on a shifted 2×2×2 mesh, with the ions' part from the harmonic modes at Γ. One soft mode can dominate that part in a cell.", "known_error": "These weren't checked against measurements, and defect levels in a quenched cell's gap can inflate them. In 16 cells the electronic constant was a median 7% above that of a method in VASP, and the static one 11%.", "electronic_dielectric_constant": 4.69, "static_dielectric_constant": 7.88, "mean_born_charges_e": {"B": 1.79, "H": -0.03, "N": -2.02}}, "notes_on_the_results": {"remarks": ["1 of the 6 melts ended with crystallites or stacked layers, and is left out."]}, "run_times": ["r²SCAN+rVV10 relaxation, perturbation theory with a field and Allen–Feldman sums in our DFT code (128 atoms): 507 s on 16 vCPUs (AMD EPYC)."]}